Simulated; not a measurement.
{"formula": "Tl3USe3", "space_group": "P2_1/m", "property": "Bader charges", "method": {"name": "r²SCAN+rVV10, with Bader's analysis of the density", "program": "our DFT code", "known_error": "In our tests on over 100 crystals, our DFT code's and VASP's mean charges of an element differed by 0.01 e in the median, and by about 0.3 e at most, in perchlorates, where our DFT code's match a calculation with all the electrons."}, "notes": ["Sites are numbered by element in the order of the structure's list, and are given only where an element's atoms differ by 0.05 e or more.", "A Bader charge is not an oxidation state: in a salt it's usually smaller, and in an alloy it also counts how the atoms share the space.", "Our own script averages the atoms' charges, and gives any maximum of the density on a bond between two like atoms of a non-metal or metalloid to those atoms.", "Electrons between the atoms, as in an electride, count as an atom's unless the density has a maximum there.", "The values leave out spin–orbit coupling.", "The remaining notes are on the crystal's structure and ground state.", "A partly filled 5f shell has several states in r²SCAN, and a calculation can end in one that is up to 0.1 eV per atom above the lowest, with another gap and another ranking of the magnetic orders.", "The ground state's moments on uranium are the spins alone, without the orbital moments that spin–orbit coupling brings. The real moments on uranium, and their order, may be quite different, or they may vanish.", "r²SCAN puts the filled 5f levels of uranium too high and the empty ones too low, which can close a gap, and then makes its magnetic order unreliable.", "r²SCAN+rVV10 can give a metal moments that are too large, or that the real one lacks, and can choose the wrong order."], "caution": "The crystal's structure or ground state is in some doubt; see the notes after the results.", "values": {"mean_charges_e": {"Tl": 0.45, "U": 1.83, "Se": -1.06}, "charges_of_unlike_sites_e": {"Tl1": 0.5, "Tl2": 0.41, "Tl3": 0.45, "Se1": -1.06, "Se2": -1.15, "Se3": -0.98}, "mean_basin_volumes_Å3": {"Tl": 35.7, "U": 22.2, "Se": 31.5}}, "structure": {"cell": {"a": 8.822, "b": 4.213, "c": 12.144, "beta": 82.92}, "sites": [["Tl", "2e", 0.1054, 0.25, 0.1548], ["Tl", "2e", 0.1751, 0.25, 0.6404], ["Tl", "2e", 0.6772, 0.25, 0.6122], ["U", "2e", 0.6147, 0.25, 0.1211], ["Se", "2e", 0.1578, 0.25, 0.8959], ["Se", "2e", 0.6141, 0.25, 0.8786], ["Se", "2e", 0.5772, 0.25, 0.3602]], "relaxed_in": "r²SCAN+rVV10", "starting_structure": "a calculated one from the Alexandria database"}, "ground_state": {"method": "r²SCAN+rVV10", "program": "our DFT code", "energy_above_hull_meV_per_atom": 41, "magnetic_order": "ferromagnetic", "kind_of_order_is_decided_in_this_method": false}, "notes_on_the_results": {"notes": ["The remaining notes are on the crystal's structure and ground state.", "The crystal's relaxation moved far from the starting structure.", "The magnetic order is undecided, since the lowest states are too close to rank with confidence.", "Spin–orbit coupling takes the ground state's density of states at the Fermi level from 0.24 to 0.31 per eV per atom."]}, "run_times": {"this_property": ["Our DFT code, r²SCAN+rVV10 single point with Bader charges (14 atoms, 216 k-points, spin-polarised): 5.0 min on 16 vCPUs (Intel Xeon)."]}}